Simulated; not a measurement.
{"formula": "CsLiMnS2", "space_group": "I-4m2", "property": "altermagnetism and spin splitting", "method": {"name": "r²SCAN", "program": "dft", "known_error": "Its classing of a given order agreed with a second analysis for all 137 antiferromagnets in our tests, so it is as sure as the calculated order and structure."}, "notes": ["In the calculated order, spins are opposed in all of the Mn–Mn pairs at 4.13 Å and in none at 5.84 Å. The real crystal's pattern can be another.", "The remaining notes are on the crystal's structure and ground state.", "r²SCAN can choose the wrong magnetic order, or give one to a crystal that really has none."], "caution": "The crystal's structure or ground state is in some doubt; see the notes after the results.", "values": {"is_altermagnet": false, "largest_spin_moment_within_a_sphere_μB": 4.1}, "structure": {"cell": {"a": 4.132, "c": 14.076}, "sites": [["Cs", "2a", 0, 0, 0], ["Li", "2c", 0, 0.5, 0.25], ["Mn", "2d", 0, 0.5, 0.75], ["S", "4e", 0, 0, 0.3405]], "relaxed_in": "r²SCAN", "starting_structure": "a calculated one from the Materials Project"}, "ground_state": {"method": "r²SCAN", "program": "dft", "energy_above_hull_meV_per_atom": 0, "magnetic_order": "antiferromagnetic"}, "notes_on_the_results": {"notes": ["It isn't an altermagnet, since a translation takes one spin's atoms to the other's, which makes the two spins' bands the same at every k-point. None of the orders that were searched is one.", "The remaining notes are on the crystal's structure and ground state.", "Without a U, the gap in r²SCAN of a compound with moments on an open d shell can be several times too narrow."]}}